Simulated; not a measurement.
{"formula": "FeIr2", "space_group": "Cmcm", "property": "Mössbauer parameters", "of": {"nucleus": "193Ir"}, "method": {"name": "r²SCAN", "program": "dft", "known_error": "These runs use the DFT code's usual PAW data, as the ground state did."}, "notes": ["The hyperfine field rests on the calculated magnetic order, leaves out its orbital and dipolar parts, which can be as large, and isn't given as a value. It has hardly been tested at this nucleus, and may be several times off.", "Spin–orbit coupling is left out, which can move the gradients at and beside Ir. In our tests it moved some heavy elements' by next to nothing, and Bi's in Bi₂Se₃ by over half.", "The gradients are those of the magnetic state, whose order, uneven filling of the orbitals or slight distortion can give a site a gradient or an asymmetry that the structure's symmetry forbids.", "The remaining notes are on the crystal's structure and ground state.", "r²SCAN puts the magnetic metals Cr, Fe and Co too low in energy beside many of their compounds, so one that has been made can seem unstable, most of all where that element is among its competing phases.", "r²SCAN can give a metal moments that are too large, or that the real one lacks, and can choose the wrong order."], "caution": "The crystal's structure or ground state is in some doubt; see the notes after the results.", "structure": {"cell": {"a": 3.709, "b": 11.455, "c": 3.842}, "sites": [["Fe", "4c", 0, 0.0854, 0.25], ["Ir", "4c", 0, 0.4184, 0.25], ["Ir", "4c", 0, 0.7492, 0.25]], "relaxed_in": "r²SCAN", "starting_structure": "a calculated one from the Alexandria database"}, "values": {"sites": {"Ir1": {"isomer_shift_mm_per_s": 0.46, "quadrupole_splitting_mm_per_s": 1.24, "Vzz_1e21_V_per_m2": 7.42, "asymmetry": 0.7, "Vzz_axis": "along a", "contact_hyperfine_field_T": null}, "Ir2": {"isomer_shift_mm_per_s": 0.43, "quadrupole_splitting_mm_per_s": 0.81, "Vzz_1e21_V_per_m2": 5.13, "asymmetry": 0.41, "Vzz_axis": "along b", "contact_hyperfine_field_T": null}}, "mean_isomer_shift_mm_per_s": 0.45}, "ground_state": {"method": "r²SCAN", "program": "dft", "energy_above_hull_meV_per_atom": 52, "magnetic_order": "antiferromagnetic"}, "notes_on_the_results": {"notes": ["The parameters are for atoms at rest. Velocities are for the γ ray of 73 keV. The splitting has the sign of eQVzz, for the ground level's tabulated quadrupole moment Q of +751 mb (Stone, IAEA, INDC(NDS)-0833, 2021). A site's number counts its element's sites in the structure's order.", "At Ir1 the calculation gives a contact hyperfine field of size 15.3 T.", "At Ir2 the calculation gives a contact hyperfine field of size 15.1 T.", "By Löwdin's projections in the DFT code, Ir1's d orbitals hold 7.99 electrons, and dxy + dx²−y² − (dxz + dyz)/2 − dz² is −0.09, with z along the axis of Vzz; Ir2's d orbitals hold 7.96 electrons, and dxy + dx²−y² − (dxz + dyz)/2 − dz² is −0.05, with z along the axis of Vzz. These counts move charge from anions to cations, so they compare only between sites with like neighbours, and to about 0.03 electron. A positive imbalance makes Vzz more positive, but uneven p orbitals, which aren't counted, often outweigh it.", "The isomer shift is against Ir metal, from the density at the nucleus by a straight line that is fitted to the measured shifts of 7 sites. So few sites make the known error itself unsure, and five of them are complex ions, which we calculated in salts of our own choice.", "The remaining notes are on the crystal's structure and ground state.", "In its magnetic order, a distortion shifts atoms by up to 0.01 Å, which is averaged out in the structure that is given."]}, "run_times": {"this_property": ["r²SCAN single point with electric field gradients (12 atoms, 1,152 k-points, spin-polarised): 64 s on 16 vCPUs (Intel Xeon).", "r²SCAN single point with electric field gradients on a coarser k-mesh as a check (12 atoms, 600 k-points, spin-polarised): 76 s on 16 vCPUs (Intel Xeon).", "r²SCAN single point (12 atoms, 600 k-points, spin-polarised): 51 s on 16 vCPUs (AMD EPYC).", "Together these used 51 vCPU-minutes."]}}